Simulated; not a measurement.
{"formula": "CaV2TeO8", "space_group": "C2/m", "property": "electric field gradients and quadrupole couplings", "method": {"name": "r²SCAN", "program": "dft", "known_error": "In our tests on 74 crystals, 83 quadrupole couplings of various elements lay typically 10% from the measured ones, and within 25% four times in five, though small ones can be far off."}, "notes": ["The gradients are for atoms at rest. Vzz is the tensor's principal value of largest size. A coupling is the size of eQVzz/h, for the isotope's tabulated quadrupole moment Q (Stone, IAEA, INDC(NDS)-0833, 2021). A site's number counts its element's sites in the structure's order.", "Spin–orbit coupling is left out, which can move the gradients at and beside Te. In our tests it moved some heavy elements' by next to nothing, and Bi's in Bi₂Se₃ by over half.", "The remaining notes are on the crystal's structure and ground state.", "The gap in r²SCAN is typically 20 to 30% too narrow, by our tests."], "values": {"sites": {"Ca": {"Vzz_1e21_V_per_m2": 3.27, "asymmetry": 0.53, "isotope": "43Ca", "quadrupole_coupling_size_MHz": 3.23, "highest_NQR_line_MHz": 0.671}, "V": {"Vzz_1e21_V_per_m2": 1.73, "asymmetry": 0.33, "Vzz_axis": "at 82° to its shortest bond (to O)", "isotope": "51V", "quadrupole_coupling_size_MHz": 2.17, "highest_NQR_line_MHz": 0.461}, "Te": {"Vzz_1e21_V_per_m2": 2.79, "asymmetry": 0.0}, "O1": {"Vzz_1e21_V_per_m2": 5.6, "asymmetry": 0.01, "isotope": "17O", "quadrupole_coupling_size_MHz": 3.47, "highest_NQR_line_MHz": 1.04}, "O2": {"Vzz_1e21_V_per_m2": 0.56, "asymmetry": 0.76, "isotope": "17O", "quadrupole_coupling_size_MHz": 0.346, "highest_NQR_line_MHz": 0.095}, "O3": {"Vzz_1e21_V_per_m2": 6.45, "asymmetry": 0.41, "isotope": "17O", "quadrupole_coupling_size_MHz": 3.99, "highest_NQR_line_MHz": 1.16}}}, "structure": {"cell": {"a": 8.64, "b": 5.789, "c": 7.102, "beta": 89.97}, "sites": [["Ca", "2a", 0, 0, 0], ["V", "4i", 0.3637, 0, 0.2629], ["Te", "2c", 0, 0, 0.5], ["O", "4i", 0.2424, 0, 0.4524], ["O", "4i", 0.265, 0, 0.0665], ["O", "8j", 0.024, 0.2449, 0.7286]], "relaxed_in": "r²SCAN", "starting_structure": "a calculated one from the Alexandria database"}, "ground_state": {"method": "r²SCAN", "program": "dft", "energy_above_hull_meV_per_atom": 58, "magnetic_order": "none"}, "notes_on_the_results": {"notes": ["By Löwdin's projections, V's d orbitals hold 3.27 electrons, and dxy + dx²−y² − (dxz + dyz)/2 − dz² is +0.05, with z along the axis of Vzz. These counts move charge from anions to cations, so they compare only between sites with like neighbours, and to about 0.03 electron. A positive imbalance makes Vzz more positive, but uneven p orbitals, which aren't counted, often outweigh it."]}, "run_times": {"this_property": ["r²SCAN single point with electric field gradients (12 atoms, 245 k-points): 16 s on 4 vCPUs (AMD EPYC).", "r²SCAN single point (12 atoms, 245 k-points): 26 s on 4 vCPUs (AMD EPYC).", "Together these used 2.8 vCPU-minutes."]}}